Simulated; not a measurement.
{"formula": "Na3Ag4F8", "space_group": "C2/m", "property": "magnetic ground state among collinear orders", "method": {"name": "r²SCAN", "program": "dft", "known_error": "On oxides and halides that come out as metals without a U in our tests, it told rightly whether a magnet has a net moment or is an antiferromagnet in 25 of 44, and gave moments to 32 of 38 that have no magnetic order. Its competing phases and elements may have used any of our builds. Put on one zero, their energies agreed within 0.13 meV per atom in nine of ten, but about one magnetic run in fifty ended in another state."}, "notes": ["The moments are spins alone, and a site's is that within a sphere whose radius is about 0.4 of its atom's shortest bond.", "A label such as Ag2 counts that element's sites, in the structure's order.", "Without a U, r²SCAN can turn an insulating oxide or halide with moments into a metal.", "r²SCAN can give a metal moments that are too large, or that the real one lacks, and can choose the wrong order."], "caution": "Some of these results are doubtful; see the notes after them.", "structure": {"cell": {"a": 9.24, "b": 9.705, "c": 6.634, "beta": 133.64}, "sites": [["Na", "2a", 0, 0, 0], ["Na", "4e", 0.25, 0.25, 0], ["Ag", "2b", 0, 0.5, 0], ["Ag", "2c", 0, 0, 0.5], ["Ag", "4f", 0.25, 0.25, 0.5], ["F", "4g", 0, 0.236, 0], ["F", "4h", 0, 0.2551, 0.5], ["F", "4i", 0.228, 0, 0.4738], ["F", "4i", 0.2288, 0, 0.9618]], "relaxed_in": "r²SCAN", "starting_structure": "a calculated one from the Alexandria database"}, "values": {"magnetic_order": "ferromagnetic", "kind_of_order_is_decided_in_this_method": false, "net_moment_μB_per_formula_unit": 0.56, "magnetisation_T": 0.031, "site_moments_μB": {"Ag2": 0.31, "F3": 0.05, "F4": 0.05}, "spin_polarisation_at_fermi_level_percent": -65, "list_of_orders": [{"order": "parallel spins", "energy_meV_per_magnetic_atom": 0}, {"order": "parallel spins with other moments on Ag", "energy_meV_per_magnetic_atom": 1.9}, {"order": "spins opposed in none of the Ag2–Ag2 pairs at 6.63 Å, 2/3 at 6.70 Å and all at 6.83 Å", "energy_meV_per_magnetic_atom": 4.0}, {"order": "spins opposed in half of the Ag2–Ag2 pairs at 6.63 Å, half at 6.70 Å and 3/4 at 6.83 Å", "energy_meV_per_magnetic_atom": 6.9}, {"order": "spins opposed in all of the Ag2–Ag2 pairs at 6.63 Å, 1/3 at 6.70 Å and all at 6.83 Å", "energy_meV_per_magnetic_atom": 7.3}]}, "ground_state": {"method": "r²SCAN", "program": "dft", "energy_above_hull_meV_per_atom": 48}, "notes_on_the_results": {"notes": ["By their coarse meshes of k-points, the list's energies can be several meV off.", "The polarisation is averaged over about 0.1 eV, and is negative since it favours the minority spin.", "The magnetic order is undecided, since the lowest states are too close to rank with confidence. One of them has opposed spins and no net moment, and the values are for another.", "This is the lowest state found from 12 collinear starts. The list's distances and energies, per magnetic atom, are from rougher runs with fewer k-points, on the structure relaxed from parallel spins. With the full k-points, and relaxed only where that promised a gain, the best other state lies 0.1 meV per magnetic atom higher. The list leaves out further states, from +9.7 up. The atoms that count as magnetic here are 1/4 of the Ag.", "It isn't a half-metal: the majority spin has a gap of 1.47 eV, but the Fermi level lies 0.22 eV below it."]}}